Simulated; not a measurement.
{"formula": "K2Se2", "space_group": "P-62m", "property": "Seebeck coefficient against doping and temperature", "of": {"carriers": "holes"}, "method": {"name": "Boltzmann equation at a constant relaxation time, on r²SCAN's bands with spin–orbit coupling and without rVV10", "program": "The DFT code and BoltzTraP2 26.3.1", "known_error": "In our tests on 18 doped crystals with gaps under 1 eV in r²SCAN, it missed 76 measured coefficients by 24 μV/K in the median, and nine in ten by under 100."}, "notes": ["BoltzTraP2 interpolated the bands from 185 k-points that symmetry leaves distinct, and misses further points near the edges by about 1 meV.", "Each mass is that of one parabolic band with as many holes and the same conductivity or Seebeck coefficient. Those are of the holes alone, and count the undoped crystal's own among them.", "While one sign of carrier conducts, the coefficient depends on how the relaxation time changes with energy, and not on its length. The second set of values has scattering in proportion to the density of states, which in doped crystals missed measurements by more, nearly always falling short, and sometimes had the wrong sign.", "Doping only moves the Fermi level in the static crystal's bands, which is crude at 10²¹ per cm³. Phonon drag and polarons are left out, and whether the crystal can be so doped or so heated isn't calculated."], "caution": "Some of these results are doubtful; see the notes after them.", "values": {"net_doping_per_cm3": [1e+18, 1e+19, 1e+20, 1e+21], "seebeck_coefficient_microvolt_per_K": {"300 K": [564, 366, 181, 60], "600 K": [665, 470, 278, 124], "900 K": [-192, 495, 345, 172]}, "seebeck_coefficient_with_scattering_by_density_of_states_microvolt_per_K": {"300 K": [504, 308, 128, 9], "600 K": [590, 397, 204, 43], "900 K": [-369, 380, 259, 85]}, "seebeck_coefficient_by_axis_microvolt_per_K": {"a": {"300 K": [557, 360, 173, 31], "600 K": [640, 443, 248, 75], "900 K": [446, 488, 297, 114]}, "c": {"300 K": [568, 371, 186, 72], "600 K": [678, 484, 292, 141], "900 K": [-291, 498, 363, 189]}}, "conductivity_over_relaxation_time_1e18_per_ohm_m_s": {"300 K": [0.018, 0.18, 1.7, 13], "600 K": [0.015, 0.15, 1.5, 12], "900 K": [0.045, 0.13, 1.2, 10]}, "conductivity_over_relaxation_time_by_axis_1e18_per_ohm_m_s": {"a": {"300 K": [0.01, 0.1, 0.97, 5.9], "600 K": [0.0077, 0.076, 0.73, 4.7], "900 K": [0.0089, 0.053, 0.5, 3.6]}, "c": {"300 K": [0.033, 0.33, 3.2, 28], "600 K": [0.03, 0.3, 2.9, 26], "900 K": [0.12, 0.28, 2.6, 24]}}, "undoped_seebeck_coefficient_microvolt_per_K": {"600 K": -616, "900 K": -484}, "undoped_seebeck_coefficient_with_scattering_by_density_of_states_microvolt_per_K": {"600 K": -703, "900 K": -528}, "undoped_seebeck_coefficient_by_axis_microvolt_per_K": {"a": {"600 K": 185, "900 K": 186}, "c": {"600 K": -712, "900 K": -538}}, "undoped_conductivity_over_relaxation_time_1e18_per_ohm_m_s": {"600 K": 0.0015, "900 K": 0.059}, "undoped_conductivity_over_relaxation_time_by_axis_1e18_per_ohm_m_s": {"a": {"600 K": 0.00024, "900 K": 0.0067}, "c": {"600 K": 0.004, "900 K": 0.17}}, "undoped_carriers_of_each_sign_per_cm3": {"600 K": 1.8e+16, "900 K": 7.7e+17}, "fermi_level_below_the_valence_band_top_eV": {"300 K": [-0.1, -0.04, 0.03, 0.17], "600 K": [-0.27, -0.15, -0.03, 0.15], "900 K": [-0.44, -0.29, -0.11, 0.1]}, "conductivity_mass_in_electron_masses": {"300 K": [1.6, 1.6, 1.6, 2.1], "600 K": [1.9, 1.9, 1.9, 2.4], "900 K": [2.3, 2.3, 2.3, 2.7]}, "seebeck_mass_in_electron_masses": {"300 K": [1.7, 1.7, 1.8, 2.0], "600 K": [1.9, 1.9, 2.0, 2.4], "900 K": [2.2, 2.2, 2.3, 2.5]}, "highest_power_factor_over_relaxation_time_1e10_W_per_m_K2_s": {"300 K": 6.0, "600 K": 18, "900 K": 31}, "doping_at_that_power_factor_per_cm3": {"300 K": 2e+20, "600 K": 1e+21, "900 K": 1e+21}, "seebeck_coefficient_at_that_power_factor_microvolt_per_K": {"300 K": 130, "600 K": 124, "900 K": 172}, "gap_of_these_bands_eV": 0.92}, "structure": {"cell": {"a": 8.842, "c": 5.995}, "sites": [["K", "3f", 0.3146, 0, 0], ["K", "3g", 0.6489, 0, 0.5], ["Se", "2e", 0, 0, 0.2994], ["Se", "4h", "1/3", "2/3", 0.2019]], "relaxed_in": "r²SCAN+rVV10", "starting_structure": "a calculated one from the Materials Project"}, "ground_state": {"method": "r²SCAN+rVV10", "program": "dft", "energy_above_hull_meV_per_atom": 0, "magnetic_order": "none"}, "notes_on_the_results": {"notes": ["The undoped crystal's own electrons and holes change the coefficient by 10 μV/K or more up to 10¹⁹ per cm³ at 900 K, and the second set's often at heavier doping and lower temperature too. Those values, of which some even have their sign reversed, hang on the gap, and on giving electrons and holes the same relaxation time. r²SCAN usually makes a gap too narrow. HSE06 gives these bands a gap of 1.54 eV.", "The bands have a gap of 0.92 eV, against a gap of 1.04 eV without spin–orbit coupling.", "Within 0.3 eV of their top, the valence bands have maxima at Γ (one valley), at M (3 valleys, in one spin–orbit branch, 0.20 eV lower), at Γ (one valley, 0.25 eV lower) and at K (2 valleys, 0.26 eV lower). Valleys with a barrier of under 15 meV between them count as one. Where the coupling parts the spins, a valley that is named for a point may lie beside it.", "The undoped values hang on the gap, and the coefficient above all on the assumption that electrons and holes have the same relaxation time. At 600 K they hold only for a perfect crystal, since a real one's defects can outnumber so few carriers. At 300 K the gap is too wide for the sums to give them.", "The values without an axis are for grains of all orientations side by side. It can conduct under 5% as well in the plane of a and b as it does at best, so the coefficient there is of little use, and a few carriers of the other sign can set it.", "The highest power factor is sought among the dopings of 10¹⁷ to 10²¹ per cm³ that give the coefficient the carriers' own sign, and leave the Fermi level within 0.5 eV of the gap. At 600 and 900 K it is still rising at one of those limits.", "The remaining notes are on the crystal's structure and ground state.", "At its size, the gap in r²SCAN+rVV10 is typically 20 to 40% too narrow, by our tests, and can be under half the real one."]}, "run_times": {"this_property": ["r²SCAN single point, 2 runs (12 atoms): 17 s (36 k-points) and 29 s (175 k-points) on 4 vCPUs (AMD EPYC).", "r²SCAN single point with band energies (12 atoms, 36 k-points, bands at 45 k-points): 12 s on 16 vCPUs (AMD EPYC).", "r²SCAN single point with band energies, 2 runs (12 atoms, 36 k-points): 18 s (bands at 6 k-points) and 22 s (bands at 12 k-points) on 4 vCPUs (AMD EPYC).", "r²SCAN+SOC single point with band energies, 3 runs (12 atoms, 36 k-points): from 22 s (bands at 20 k-points) to 75 s (bands at 97 k-points) on 16 vCPUs (AMD EPYC), summing to 2.8 min.", "BoltzTraP2, band interpolation and Boltzmann transport (12 atoms, 18 bands, 185 irreducible k-points): 4 s on 4 vCPUs (Intel Xeon).", "BoltzTraP2, band interpolation and search for valleys (12 atoms, 18 bands, 185 irreducible k-points): 3 s on 4 vCPUs (Intel Xeon).", "Together these used 53 vCPU-minutes."]}}